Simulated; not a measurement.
{"series": "Core levels after a step on β-Si₃N₄(0001) with 6.0 NH₂ and 6.0 NH per nm²: first MCl₅ binds at N–H and loses Cl as HCl; and in this step N₂H₄ replaces the grafted group's Cl with NHNH₂, releasing HCl", "what_changes": "the central atom M", "about": "These values are gathered from the members' own records, and the series may have further members that aren't given here. A pair of members is compared in the methods that have both. The methods disagree on it if two put it in opposite orders, each by more than any stated margin, and it's otherwise too close to tell if one is within that margin. Signs are counted likewise. A percentage is null where the mean size is within the margin. Agreement between methods doesn't show that they're right.", "quantities": [{"quantity": "Cl 2p3/2 binding energy from the clean face's vacuum level, in eV", "methods_and_checks": ["Plane-wave PAW DFT in VASP 6.6.1, as the difference of total energies with and without a core hole, corrected on a surface for the hole's periodic images. Each functional takes the same structure, which r²SCAN+rVV10 in our DFT code relaxed, mostly from a learned potential's proposal. Each element's binding energies are tied to one measured line, so the functionals' agreement on their size shows little, and it's their changes between members that test them. The runs have a frozen core, and on our test molecules r²SCAN's 2p shifts of Al, Si, P and S were on average 6 to 7% larger than all-electron PySCF's, by up to 0.6 eV, and some metals' were off by as large a share or more. A small shift whose initial- and final-state parts nearly cancel can be off by a larger one. A member with unlike atoms of an element gives the sort that its note names. Unless the quantity names an element, that atom can be of another element from one member to the next, as the one that binds comes first. Outside metals each face has its own zero, its vacuum level, so a change of binding energy between faces includes that of their potentials, and spectra wouldn't show it as it stands. Members can differ in their site and coverage, and their own records have the known errors."], "members": [{"member": "Mo", "note": "2p3/2 of Cl in Cl3H3MoN2, bonded to Mo; its sort is unchecked against measurements", "r²SCAN": 201.91, "HSE06": 201.91, "PBEsol": 202.0}, {"member": "W", "note": "2p3/2 of Cl in Cl3H3N2W, bonded to W; its sort is unchecked against measurements", "r²SCAN": 202.14, "HSE06": 202.14, "PBEsol": 202.22}], "agreement": {"margin": 0.1, "all methods": {"on_each_member's_sign": {"agree": 2, "disagree": 0}, "on_each_pair's_order": {"agree": 1, "disagree": 0}}, "HSE06 against r²SCAN": {"on_each_member's_sign": {"agree": 2, "disagree": 0}, "on_each_pair's_order": {"agree": 1, "disagree": 0}, "mean_difference": 0.0, "mean_absolute_difference_as_percent_of_the_mean_size": 0.0, "mean_absolute_difference_in_changes_between_members_as_percent_of_their_mean_size": 0.0}, "PBEsol against r²SCAN": {"on_each_member's_sign": {"agree": 2, "disagree": 0}, "on_each_pair's_order": {"agree": 1, "disagree": 0}, "mean_difference": 0.085, "mean_absolute_difference_as_percent_of_the_mean_size": 0.0, "mean_absolute_difference_in_changes_between_members_as_percent_of_their_mean_size": 4.3}}}, {"quantity": "N 1s binding energy from the clean face's vacuum level, in eV", "methods_and_checks": ["Plane-wave PAW DFT in VASP 6.6.1, as the difference of total energies with and without a core hole, corrected on a surface for the hole's periodic images. Each functional takes the same structure, which r²SCAN+rVV10 in our DFT code relaxed, mostly from a learned potential's proposal. Each element's binding energies are tied to one measured line, so the functionals' agreement on their size shows little, and it's their changes between members that test them. The runs have a frozen core, and on our test molecules r²SCAN's 2p shifts of Al, Si, P and S were on average 6 to 7% larger than all-electron PySCF's, by up to 0.6 eV, and some metals' were off by as large a share or more. A small shift whose initial- and final-state parts nearly cancel can be off by a larger one. A member with unlike atoms of an element gives the sort that its note names. Unless the quantity names an element, that atom can be of another element from one member to the next, as the one that binds comes first. Outside metals each face has its own zero, its vacuum level, so a change of binding energy between faces includes that of their potentials, and spectra wouldn't show it as it stands. Members can differ in their site and coverage, and their own records have the known errors."], "members": [{"member": "Mo", "note": "1s of N in Cl3H3MoN2, bonded to H, N and Mo; its sort is unchecked against measurements", "r²SCAN": 402.2, "HSE06": 402.2, "PBEsol": 402.31}, {"member": "W", "note": "1s of N in Cl3H3N2W, bonded to H, N and W; its sort is unchecked against measurements", "r²SCAN": 402.33, "HSE06": 402.34, "PBEsol": 402.44}], "agreement": {"margin": 0.1, "all methods": {"on_each_member's_sign": {"agree": 2, "disagree": 0}, "on_each_pair's_order": {"agree": 1, "disagree": 0}}, "HSE06 against r²SCAN": {"on_each_member's_sign": {"agree": 2, "disagree": 0}, "on_each_pair's_order": {"agree": 1, "disagree": 0}, "mean_difference": 0.005, "mean_absolute_difference_as_percent_of_the_mean_size": 0.0, "mean_absolute_difference_in_changes_between_members_as_percent_of_their_mean_size": 7.7}, "PBEsol against r²SCAN": {"on_each_member's_sign": {"agree": 2, "disagree": 0}, "on_each_pair's_order": {"agree": 1, "disagree": 0}, "mean_difference": 0.11, "mean_absolute_difference_as_percent_of_the_mean_size": 0.0, "mean_absolute_difference_in_changes_between_members_as_percent_of_their_mean_size": 0.0}}}, {"quantity": "shift from the substrate's own line, of a surface atom that the species has changed, in eV", "methods_and_checks": ["Plane-wave PAW DFT in VASP 6.6.1, as the difference of total energies with and without a core hole, corrected on a surface for the hole's periodic images. Each functional takes the same structure, which r²SCAN+rVV10 in our DFT code relaxed, mostly from a learned potential's proposal. Each element's binding energies are tied to one measured line, so the functionals' agreement on their size shows little, and it's their changes between members that test them. The runs have a frozen core, and on our test molecules r²SCAN's 2p shifts of Al, Si, P and S were on average 6 to 7% larger than all-electron PySCF's, by up to 0.6 eV, and some metals' were off by as large a share or more. A small shift whose initial- and final-state parts nearly cancel can be off by a larger one. A member with unlike atoms of an element gives the sort that its note names. Unless the quantity names an element, that atom can be of another element from one member to the next, as the one that binds comes first. Outside metals each face has its own zero, its vacuum level, so a change of binding energy between faces includes that of their potentials, and spectra wouldn't show it as it stands. Members can differ in their site and coverage, and their own records have the known errors."], "members": [{"member": "Mo", "note": "1s of surface N bonded to Si, and to Mo of the species; its sort is unchecked against measurements", "r²SCAN": 0.11, "HSE06": 0.2, "PBEsol": 0.15}, {"member": "W", "note": "1s of surface N bonded to Si, and to W of the species; its sort is unchecked against measurements", "r²SCAN": 0.04, "HSE06": 0.11, "PBEsol": 0.1}], "agreement": {"margin": 0.1, "all methods": {"on_each_member's_sign": {"agree": 1, "disagree": 0, "too_close_to_tell": 1}, "on_each_pair's_order": {"agree": 0, "disagree": 0, "too_close_to_tell": 1}}, "HSE06 against r²SCAN": {"on_each_member's_sign": {"agree": 1, "disagree": 0, "too_close_to_tell": 1}, "on_each_pair's_order": {"agree": 0, "disagree": 0, "too_close_to_tell": 1}, "mean_difference": 0.08, "mean_absolute_difference_as_percent_of_the_mean_size": null, "mean_absolute_difference_in_changes_between_members_as_percent_of_their_mean_size": null}, "PBEsol against r²SCAN": {"on_each_member's_sign": {"agree": 1, "disagree": 0, "too_close_to_tell": 1}, "on_each_pair's_order": {"agree": 0, "disagree": 0, "too_close_to_tell": 1}, "mean_difference": 0.05, "mean_absolute_difference_as_percent_of_the_mean_size": null, "mean_absolute_difference_in_changes_between_members_as_percent_of_their_mean_size": null}}}]}